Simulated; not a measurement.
{"material": "amorphous Bi₆₉Te₃₁ oxide", "family": "optical oxide films and glasses", "design": {"base": "Bi", "second": "Te", "second_percent": 31, "third": null, "third_percent": 0, "fourth": null, "fourth_percent": 0}, "nominal_atomic_percent": {"Bi": 25.99, "O": 62.34, "Te": 11.68}, "method": "One cell of this glass, which learned potentials quenched from the melt and DFT then relaxed. One cell's values scatter about the glass's. Springs kept the hot anions from pairing. So fast a quench leaves more disorder than a real glass has, and the composition may really crystallise or unmix. VASP then calculated the cells in r²SCAN+rVV10 at one k-point, without spin. A cell counts as relaxed if no force is over 0.15 eV/Å. A learned potential proposes how the ions follow a strain or a field, and directions in which it slides are pinned. That can leave one cell's modulus a fifth too high. The moduli are Voigt's averages, an upper bound. Neighbours are counted within 1.32 times the cation's usual distance to its three nearest anions, and their means are over the cations. The mean bond length averages each kind of bond's median. The formation energy is from the elements' crystals and molecules, whose runs had their own cutoff and k-meshes, with no correction. The electrons' responses are plain r²SCAN's. ε∞ and the Born charges are from our DFT code, by perturbation theory on a 3×3×3 mesh, and the ions' part of κ from its r²SCAN+rVV10 forces at one k-point. For the charges and the ions' part, our DFT code first relaxed each cell's atoms and volume again, in r²SCAN+rVV10. ε∞, the other values and any relaxed structure shown are of the cells as VASP had relaxed them. The spectrum is VASP's, of independent electrons on a 2×2×2 mesh, with the empty bands raised by HSE06's shift. Tauc's line is fitted where α is 30,000 to 200,000 per cm, and no gap is given where it ends well below the cells' lowest transitions. The index is at 633 nm, from our DFT code's ε∞, with that spectrum's dispersion.", "check_against_measurements": {"summary": "Against measurements on dense films and bulk glasses of oxides and oxynitrides, this method's mean error, and its root-mean-square error in a change, were: density 1% low and 5% (45 cases); Young's modulus 18% low and 21% (29 cases); index 1% high and 3% (34 cases); dielectric constant κ 3% low and 37% (76 cases); Tauc gap 13% low and 23% (31 cases, and 1 with no value). Over amorphous materials of all sorts, they were 1% high and 2% for 50 bond lengths, and 1% high and 13% for 53 coordination numbers. No formation energy or thermal conductivity was compared. Those cases had ε∞, the Born charges and the forces from VASP, so the index and κ with our DFT code's haven't been compared with measurements.", "properties": {"density": {"bar": "met", "least_change_taken_as_resolved": "12%"}, "Young's modulus": {"bar": "missed, with an error in a change of 21% (23% among films), against a bar of 11% and 64% for predicting no change", "least_change_taken_as_resolved": "26%"}, "refractive index": {"bar": "missed, with an error in a change of 4.1% among films, against a bar of 3.5% and 19% for predicting no change", "least_change_taken_as_resolved": "7%"}, "dielectric constant κ": {"bar": "missed, with an error in a change of 37% (45% among films), against a bar of 15% and 90% for predicting no change", "least_change_taken_as_resolved": "57%"}, "Tauc gap": {"bar": "missed, with an error in a change of 23%, against a bar of 9% and 39% for predicting no change", "least_change_taken_as_resolved": "26%"}, "mean bond length": {"bar": "missed, with an error in a change of 2.7% among films, against a bar of 2% and 22% for predicting no change", "least_change_taken_as_resolved": "4%"}, "mean coordination number": {"bar": "missed, with an error in a change of 13% (15% among films), against a bar of 10% and 69% for predicting no change", "least_change_taken_as_resolved": "17%"}}}, "doubts": ["Our DFT code's relaxation rearranged it, moving an atom by 1.4 Å, so the ions' part of its κ is of a different structure from its other values."], "atoms_in_the_cell": {"Bi": 26, "O": 63, "Te": 12}, "density_g_per_cm3": 7.672, "youngs_modulus_gpa": null, "mean_coordination": 4.868, "mean_bond_length_angstrom": 2.222, "formation_energy_ev_per_atom": -1.257, "static_dielectric_constant": 24.819, "refractive_index": 2.343, "tauc_gap_ev": 3.336, "bulk_modulus_gpa": null, "shear_modulus_gpa": null, "electronic_dielectric_constant": 5.11, "hse06_gap_between_levels_at_gamma_ev": 3.46, "failures": [], "structure_from_the_learned_potential": {"cubic_cell_side_angstrom": 12.112, "positions_angstrom": {"Bi": [[4.606, 11.04, 9.456], [0.976, 10.947, 6.718], [11.564, 2.277, 9.028], [11.147, 10.3, 0.127], [1.812, 6.08, 3.051], [6.268, 6.989, 10.999], [3.367, 2.123, 8.01], [11.111, 1.099, 4.964], [10.456, 4.887, 3.22], [9.904, 11.409, 7.976], [6.477, 1.956, 3.457], [5.73, 4.973, 8.324], [3.346, 1.14, 0.632], [6.558, 2.07, 10.709], [7.338, 10.911, 11.768], [10.801, 7.972, 5.912], [9.253, 4.597, 10.518], [8.028, 11.125, 4.309], [9.14, 1.549, 0.982], [4.847, 10.593, 2.279], [7.156, 8.384, 7.653], [3.595, 4.328, 11.275], [0.668, 4.019, 6.048], [11.538, 6.639, 0.51], [1.115, 9.912, 3.133], [2.777, 1.152, 3.959]], "O": [[6.948, 6.381, 6.508], [1.197, 5.048, 0.709], [6.796, 7.663, 1.508], [8.028, 3.445, 1.857], [3.82, 3.72, 9.233], [2.885, 4.257, 6.221], [4.461, 2.619, 4.74], [5.125, 10.786, 0.189], [11.637, 0.569, 6.966], [8.824, 6.134, 2.258], [0.652, 6.507, 6.074], [5.682, 7.058, 8.899], [3.676, 0.772, 9.735], [9.424, 8.572, 0.475], [0.627, 4.586, 3.9], [2.24, 2.07, 2.199], [8.903, 9.578, 8.547], [6.381, 9.761, 5.699], [10.673, 7.244, 7.881], [1.214, 2.875, 8.204], [0.663, 11.365, 4.667], [7.771, 4.385, 8.75], [5.642, 4.996, 10.538], [10.425, 3.965, 8.314], [4.738, 2.725, 0.046], [9.529, 6.039, 5.062], [7.8, 5.525, 11.978], [6.263, 0.169, 4.756], [11.528, 10.678, 2.155], [0.982, 2.069, 5.062], [8.316, 7.245, 9.448], [9.581, 11.69, 12.089], [11.662, 3.542, 10.821], [8.608, 2.002, 7.828], [7.353, 2.507, 5.615], [10.703, 6.434, 10.46], [7.555, 10.265, 1.835], [5.729, 2.283, 7.836], [1.021, 11.564, 11.907], [2.682, 11.238, 2.593], [7.17, 0.821, 0.395], [7.07, 5.028, 4.003], [2.318, 10.42, 9.524], [11.496, 6.683, 2.759], [3.988, 6.997, 11.71], [10.424, 3.01, 5.804], [4.666, 11.588, 7.296], [3.618, 8.735, 1.819], [3.509, 4.693, 3.254], [8.352, 0.807, 3.093], [4.086, 8.89, 6.918], [1.336, 8.039, 0.523], [8.698, 2.461, 11.105], [8.648, 8.333, 5.991], [9.108, 11.981, 5.941], [10.767, 4.574, 0.915], [3.118, 6.843, 4.892], [4.75, 0.743, 2.418], [11.217, 10.013, 6.934], [11.67, 10.982, 9.603], [6.513, 0.006, 9.939], [1.962, 2.679, 11.617], [1.52, 8.993, 5.745]], "Te": [[3.071, 8.595, 0.023], [0.345, 3.325, 0.451], [8.373, 8.496, 2.048], [1.195, 11.826, 10.057], [7.228, 5.168, 1.746], [4.302, 4.511, 4.951], [4.607, 10.331, 5.85], [10.059, 8.03, 9.504], [6.998, 1.184, 6.92], [8.984, 3.75, 7.015], [2.294, 7.416, 6.494], [7.726, 6.706, 4.802]]}}, "structure_relaxed_by_dft": {"cubic_cell_side_angstrom": 11.995, "positions_angstrom": {"Bi": [[4.478, 10.86, 9.425], [1.376, 10.953, 6.487], [11.295, 2.27, 8.965], [10.904, 10.179, 11.853], [1.562, 5.919, 3.105], [5.629, 7.041, 11.371], [3.261, 2.101, 7.834], [11.138, 1.109, 4.918], [10.169, 4.729, 3.353], [10.01, 10.905, 7.638], [6.274, 1.904, 3.353], [5.556, 5.238, 8.456], [3.198, 1.048, 0.581], [6.237, 2.157, 10.563], [7.426, 10.803, 11.268], [10.988, 7.961, 5.622], [8.947, 4.716, 10.398], [8.008, 11.07, 4.157], [8.881, 1.659, 0.86], [4.636, 10.271, 1.973], [7.584, 8.43, 8.09], [3.164, 4.228, 11.089], [0.739, 4.045, 6.108], [11.135, 6.317, 0.55], [0.922, 9.834, 2.926], [2.789, 1.073, 3.924]], "O": [[7.032, 6.332, 6.707], [0.929, 4.825, 0.715], [6.675, 7.631, 1.766], [7.748, 3.471, 1.831], [3.823, 3.591, 9.145], [2.988, 4.237, 6.405], [4.351, 2.465, 4.805], [4.647, 10.465, 11.869], [11.653, 0.426, 6.913], [8.719, 6.067, 2.17], [1.27, 6.568, 5.208], [6.076, 7.22, 9.329], [3.448, 0.687, 9.688], [9.265, 8.435, 0.409], [0.352, 4.319, 3.82], [2.168, 2.037, 2.198], [8.476, 9.885, 9.441], [6.727, 9.828, 6.031], [11.425, 6.76, 7.335], [1.096, 3.001, 8.191], [0.557, 11.305, 4.478], [7.422, 4.362, 8.889], [5.168, 5.109, 10.628], [10.105, 4.028, 8.452], [4.467, 2.765, 0.057], [9.39, 6.333, 5.133], [7.407, 5.662, 11.882], [6.245, 0.2, 4.798], [11.285, 10.702, 1.889], [1.208, 2.074, 5.321], [9.068, 6.946, 8.977], [9.382, 11.683, 11.725], [11.234, 3.274, 10.926], [8.488, 2.001, 7.842], [7.416, 2.471, 5.577], [11.558, 6.28, 10.104], [7.515, 10.182, 1.755], [5.595, 2.288, 7.616], [1.107, 11.311, 11.62], [2.571, 11.044, 2.368], [6.961, 0.906, 0.244], [7.065, 5.121, 4.118], [2.065, 10.387, 8.996], [11.29, 6.521, 2.751], [3.241, 6.934, 11.233], [10.416, 3.027, 6.037], [4.623, 11.502, 7.186], [3.257, 8.467, 1.533], [3.294, 4.551, 3.515], [8.183, 0.865, 2.958], [4.316, 8.8, 6.997], [0.758, 7.946, 0.595], [8.365, 2.718, 10.939], [9.361, 8.849, 6.722], [9.381, 11.842, 5.594], [10.49, 4.169, 1.235], [3.992, 6.765, 5.117], [4.695, 0.587, 2.402], [11.768, 9.684, 6.93], [11.384, 11.064, 9.55], [6.322, 0.066, 9.718], [1.698, 2.437, 11.481], [2.162, 9.084, 5.351]], "Te": [[2.426, 8.504, 11.847], [0.163, 3.053, 0.601], [8.327, 8.484, 2.042], [1.133, 11.805, 9.818], [7.047, 5.234, 1.765], [4.319, 4.408, 5.048], [4.908, 10.19, 5.846], [10.864, 7.56, 8.977], [6.904, 1.162, 6.856], [8.847, 3.693, 6.976], [2.718, 7.496, 6.262], [7.519, 6.724, 4.967]]}}, "notes_on_the_results": {"why_null": "Values of youngs_modulus_gpa, bulk_modulus_gpa and shear_modulus_gpa that aren't known to be sound are left out."}, "run_times": ["r²SCAN response to a field in our DFT code, 8 runs (98 to 101 atoms): 37 to 44 s each on one H100.", "r²SCAN+rVV10 relaxation in our DFT code, 4 runs (98 to 101 atoms): 109 to 477 s each on 8 vCPUs (AMD EPYC, Intel Xeon).", "r²SCAN+rVV10 force constants in our DFT code, along moves proposed by the learned potential PET-MAD-S 1.6, 4 runs (98 to 101 atoms): 187 to 471 s each on 8 vCPUs (AMD EPYC, Intel Xeon)."]}